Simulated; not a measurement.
{"formula": "PbCdI2Br2", "space_group": "C2/m", "property": "relaxed structure and formation energy", "method": {"name": "r²SCAN+rVV10", "program": "dft", "known_error": "On layered crystals in our tests, it missed measured formation enthalpies by 0.08 eV per atom and volumes by 1.9% on average. Its competing phases and elements may have used any of our builds. Put on one zero, their energies agreed within 0.13 meV per atom in nine of ten, but about one magnetic run in fifty ended in another state."}, "notes": ["A learned potential took the relaxation's first steps, and DFT finished it. No distortion of lower symmetry was looked for, except any that an order of spins or orbitals brings, so the crystal may be unstable against one.", "The values with spin–orbit coupling rest on a further run, with no atom moved. All the others leave it out. In our tests on four compounds of Pb, formation energies lay 0.12 eV per atom below measured enthalpies on average without the coupling, and 0.03 below with it.", "The hull is built from a list of measured and predicted phases of these elements, in the same method. Most of those were relaxed by a learned potential and then loosely by DFT, which in a few left the potential's cell as it was.", "Without spin–orbit coupling, which lowers free atoms of Tl, Pb, Bi and Po, the cohesive energy is too high.", "Our list of phases has no other structure of this formula, so none was compared.", "Without spin–orbit coupling, the gap in r²SCAN+rVV10 of a halide of Tl or Pb is typically about 10% too narrow.", "With spin–orbit coupling a gap in r²SCAN+rVV10 is usually too narrow, so it needn't be nearer the real one than the gap without."], "structure": {"cell": {"a": 15.12, "b": 4.286, "c": 7.551, "beta": 118.9}, "sites": [["Pb", "2a", 0, 0, 0], ["Cd", "2d", 0, 0.5, 0.5], ["I", "4i", 0.1345, 0, 0.774], ["Br", "4i", 0.3795, 0, 0.6933]], "relaxed_in": "r²SCAN+rVV10", "before_relaxation": {"source": "a calculated one, made by putting other elements into a structure from the Materials Project or the Crystallography Open Database and relaxing it with the learned potential PET-OMat", "space_group": "C2/m", "cell": {"a": 16.325, "b": 4.391, "c": 7.704, "beta": 117.96}, "sites": [["Pb", "2a", 0, 0, 0], ["Cd", "2d", 0, 0.5, 0.5], ["I", "4i", 0.1235, 0, 0.766], ["Br", "4i", 0.3906, 0, 0.7041]]}}, "values": {"formation_energy_eV_per_atom": -0.86, "energy_above_hull_meV_per_atom": 30, "cohesive_energy_eV_per_atom": 2.58, "band_gap_eV": 2.88, "gap_is_direct": false, "least_direct_gap_eV": 3.22, "density_g_per_cm3": 5.68, "volume_Å3_per_atom": 35.7, "magnetic_order": "none", "formation_energy_with_spin_orbit_eV_per_atom": -0.809, "band_gap_with_spin_orbit_eV": 2.54, "least_direct_gap_with_spin_orbit_eV": 2.66, "dimensions_of_bonding": 2, "is_polar": false, "nearest_neighbours_Å": {"Cd–Br": 2.83, "Cd–I": 2.99, "Pb–Br": 3.03}, "neighbours": {"Pb": "4 Br at 3.03 Å and 2 I at 3.23 Å [PbBr₄I₂ octahedron, angles 84 to 96°]", "Cd": "2 Br at 2.83 Å and 4 I at 2.99 Å [CdBr₂I₄ octahedron]", "I": "2 Cd at 2.99 Å and 1 Pb at 3.23 Å", "Br": "1 Cd at 2.83 Å and 2 Pb at 3.03 Å"}, "lowest_mixture_of_other_formulas": [{"formula": "CdBr2", "space_group": "P6_3mc", "share_of_atoms": 0.5, "formation_energy_eV_per_atom": -1.048, "structure_is_from": "the Materials Project"}, {"formula": "PbI2", "space_group": "P6_3mc", "share_of_atoms": 0.5, "formation_energy_eV_per_atom": -0.732, "structure_is_from": "the Materials Project"}], "energy_above_that_mixture_meV_per_atom": 30}, "notes_on_the_results": {"notes": ["Through its 2 I and 4 Br, Pb shares edges with 2 Pb and 4 Cd. Through its 4 I and 2 Br, Cd shares edges with 4 Pb and 2 Cd.", "The strongest bonds, judged by their lengths, form layers, and the shortest contact between those is I–Br at 4.03 Å.", "The formation energy is relative to fcc Pb, hcp Cd, solid I₂ and solid Br₂.", "No moments survive from a start with parallel spins.", "The band gap is indirect, from a point near k = (0, 0.07, 0.5) to Γ. The least direct gap lies at the zone-boundary point k = (1, 0, 0). Here k is in the reciprocal axes of the conventional cell."]}, "run_times": {"relaxation_and_ground_state": ["r²SCAN+rVV10 single point, 2 runs (6 atoms): 4 s (36 k-points) and 14 s (48 k-points, spin-polarised) on 4 vCPUs.", "r²SCAN+rVV10 relaxation (6 atoms, 48 k-points, 8 steps): 25 s on 4 vCPUs (Intel Xeon).", "r²SCAN+rVV10 relaxation (6 atoms, 200 k-points, 3 steps): 8 s on 16 vCPUs (Intel Xeon).", "r²SCAN+rVV10 single point with band energies, 3 runs (6 atoms, 48 k-points): from 8 s (bands at 45 k-points) to 16 s (bands at 92 k-points) on 4 vCPUs, summing to 38 s.", "r²SCAN+rVV10+SOC single point with band energies, 2 runs (6 atoms, 36 k-points): 6 s (bands at 10 k-points) and 10 s (with a search for the band edges over many further k-points) on 16 vCPUs.", "Together these used 12 vCPU-minutes."]}}